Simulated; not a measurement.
{"formula": "Ba2Ag15Sn2", "space_group": "R-3m", "property": "Bader charges", "method": {"name": "r²SCAN, with Bader's analysis of the density", "program": "our DFT code", "known_error": "In our tests on over 100 crystals, our DFT code's and VASP's mean charges of an element differed by 0.01 e in the median, and by about 0.3 e at most, in perchlorates, where our DFT code's match a calculation with all the electrons."}, "notes": ["Sites are numbered by element in the order of the structure's list, and are given only where an element's atoms differ by 0.05 e or more.", "A Bader charge is not an oxidation state: in a salt it's usually smaller, and in an alloy it also counts how the atoms share the space.", "Our own script averages the atoms' charges, and gives any maximum of the density on a bond between two like atoms of a non-metal or metalloid to those atoms.", "Electrons between the atoms, as in an electride, count as an atom's unless the density has a maximum there.", "The values leave out spin–orbit coupling."], "values": {"mean_charges_e": {"Ba": 1.3, "Ag": -0.18, "Sn": 0.07}, "charges_of_unlike_sites_e": {"Ag1": -0.15, "Ag2": -0.18, "Ag3": -0.21}, "mean_basin_volumes_Å3": {"Ba": 26.3, "Ag": 20.3, "Sn": 23.8}}, "structure": {"cell": {"a": 9.96, "c": 14.132}, "sites": [["Ba", "6c", 0, 0, 0.3468], ["Ag", "9d", 0.5, 0, 0.5], ["Ag", "18f", 0.3062, 0, 0], ["Ag", "18h", 0.1659, 0.8341, 0.1773], ["Sn", "6c", 0, 0, 0.1001]], "relaxed_in": "r²SCAN", "starting_structure": "a calculated one from the Alexandria database"}, "ground_state": {"method": "r²SCAN", "program": "our DFT code", "energy_above_hull_meV_per_atom": 79, "magnetic_order": "none"}, "run_times": {"this_property": ["Our DFT code, r²SCAN single point with Bader charges (19 atoms, 256 k-points): 20 s on 16 vCPUs (AMD EPYC)."]}}